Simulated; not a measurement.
{"formula": "NaTlSr2Cl6", "space_group": "R3", "property": "Bader charges", "method": {"name": "r²SCAN+rVV10, with Bader's analysis of the density", "program": "our DFT code", "known_error": "In our tests on over 100 crystals, our DFT code's and VASP's mean charges of an element differed by 0.01 e in the median, and by about 0.3 e at most, in perchlorates, where our DFT code's match a calculation with all the electrons."}, "notes": ["A Bader charge is not an oxidation state: in a salt it's usually smaller, and in an alloy it also counts how the atoms share the space.", "Our own script averages the atoms' charges, and gives any maximum of the density on a bond between two like atoms of a non-metal or metalloid to those atoms.", "The values leave out spin–orbit coupling.", "The remaining notes are on the crystal's structure and ground state.", "Without spin–orbit coupling, the gap in r²SCAN+rVV10 of a halide of Tl or Pb is typically about 10% too narrow.", "With spin–orbit coupling a gap in r²SCAN+rVV10 is usually too narrow, so it needn't be nearer the real one than the gap without."], "structure": {"cell": {"a": 7.432, "c": 19.345}, "sites": [["Na", "3a", 0, 0, 0], ["Tl", "3a", 0, 0, 0.4827], ["Sr", "3a", 0, 0, 0.2039], ["Sr", "3a", 0, 0, 0.6941], ["Cl", "9b", 0.0193, 0.3544, 0.2707], ["Cl", "9b", 0.0753, 0.7126, 0.7676]], "relaxed_in": "r²SCAN+rVV10", "starting_structure": "a calculated one from the Alexandria database"}, "values": {"mean_charges_e": {"Na": 0.89, "Tl": 0.74, "Sr": 1.63, "Cl": -0.82}, "mean_basin_volumes_Å3": {"Na": 9.7, "Tl": 33.0, "Sr": 19.0, "Cl": 37.0}}, "ground_state": {"method": "r²SCAN+rVV10", "program": "our DFT code", "energy_above_hull_meV_per_atom": 78, "magnetic_order": "none"}, "run_times": {"this_property": ["Our DFT code, r²SCAN+rVV10 single point with Bader charges (10 atoms, 5×5×5 k-mesh): 38 s on 4 vCPUs (Intel Xeon)."]}}